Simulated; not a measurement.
{"formula": "VWCoIr", "space_group": "Pmmm", "property": "Bader charges", "method": {"name": "r²SCAN, with Bader's analysis of the density", "program": "our DFT code", "known_error": "In our tests on over 100 crystals, our DFT code's and VASP's mean charges of an element differed by 0.01 e in the median, and by about 0.3 e at most, in perchlorates, where our DFT code's match a calculation with all the electrons."}, "notes": ["A Bader charge is not an oxidation state: in a salt it's usually smaller, and in an alloy it also counts how the atoms share the space.", "Our own script averages the atoms' charges, and gives any maximum of the density on a bond between two like atoms of a non-metal or metalloid to those atoms.", "Electrons between the atoms, as in an electride, count as an atom's unless the density has a maximum there.", "The values leave out spin–orbit coupling.", "The remaining notes are on the crystal's structure and ground state.", "r²SCAN puts the magnetic metals Cr, Fe and Co too low in energy beside many of their compounds, so one that has been made can seem unstable, most of all where that element is among its competing phases.", "r²SCAN can give a metal moments that are too large, or that the real one lacks, and can choose the wrong order."], "structure": {"cell": {"a": 3.716, "b": 3.739, "c": 3.844}, "sites": [["V", "1a", 0, 0, 0], ["W", "1d", 0.5, 0, 0.5], ["Co", "1g", 0, 0.5, 0.5], ["Ir", "1f", 0.5, 0.5, 0]], "relaxed_in": "r²SCAN", "starting_structure": "a calculated one from the Alexandria database"}, "values": {"mean_charges_e": {"V": 1.1, "W": 0.51, "Co": -0.24, "Ir": -1.37}, "mean_basin_volumes_Å3": {"V": 9.1, "W": 14.5, "Co": 11.5, "Ir": 18.3}}, "ground_state": {"method": "r²SCAN", "program": "our DFT code", "energy_above_hull_meV_per_atom": 117, "magnetic_order": "antiferromagnetic"}, "run_times": {"this_property": ["Our DFT code, r²SCAN single point with Bader charges (8 atoms, 800 k-points, spin-polarised): 28 s on 16 vCPUs (AMD EPYC)."]}}